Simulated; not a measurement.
{"material": "amorphous SiO₂/largely crystalline HfO₂ with an oxide layer of 75% Bi and 25% La", "family": "dipole layers between amorphous silica and largely crystalline hafnia", "design": {"dopant": "La", "codopant": "Bi", "share": 75}, "added_cations_1e14_per_cm2": {"Bi": 5.44, "La": 1.81}, "method": "Learned potentials made this structure. NEP89 quenched the two films, and PET-MAD relaxed them, and then, with every mass set to 25 u, melted the middle of the stack at 5000 K, held it at 3200 K for 4.5 ps, cooled it to 1400 K in 9 ps and then to 100 K, and relaxed it. r²SCAN at 500 eV (PAW, Γ point, dipole correction) then relaxed it for up to 12 steps, towards 0.12 eV/Å. Atoms tagged 0 stayed where the potentials put them, and those tagged 2 moved as one body. The undoped stacks' and crystalline oxides' values were calculated beforehand in the DFT code, with the same PAW files. A threshold shift is the vacuum step of a blank, which is the same stack with a layer of HfO₂, less this stack's.", "check_against_measurements": "This method missed its check: for six elements, differences between mean shifts were 0.32 V off, where 0.25 was allowed and predicting no change gives 0.44. That supports a large change's direction, and not its size. The other quantities are unchecked. No measured shift was compared for Bi.", "limits": "There is no silicon channel, gate metal or fixed charge, and the layer was put at the interface by hand. The potentials have no explicit long-range electrostatics. PET-MAD's energies favour large dipoles more than r²SCAN's do, so it probably exaggerates differences between layers. The slab's free faces can set its gap. The melt's height is fixed by an assumed volume for each oxide, which the added thickness mostly repeats.", "note": "This is one small glass. Its step scatters from glass to glass by 0.6 to 1.2 V, depending on the layer, so only the mean of many is a prediction. A state's shares are as the DFT code divides it among the atoms, and another division would give other shares.", "zero_of_the_shifts": "The blank only adds HfO₂ to HfO₂, which should shift nothing, yet its vacuum step lies 0.26 ± 0.05 V from that of the stack with no layer, for an unknown cause. So the zero of these shifts is unsure by about that much, and those from the blank were mostly more negative than the measured ones.", "threshold_shift_of_all_cells_V": {"mean": -0.705, "standard_error": 0.06, "cells": 126, "mean_from_the_stack_with_no_layer": -0.448}, "r2SCAN": {"vacuum_step_hafnia_less_silica_eV": -0.677, "slab_gap_eV": 3.43, "highest_filled_state_shares": {"O": 0.8, "Si": 0.01, "Hf": 0.02, "Bi": 0.17, "La": 0.01}, "lowest_empty_state_shares": {"O": 0.46, "Si": 0.01, "Hf": 0.04, "Bi": 0.46, "La": 0.03}, "threshold_shift_V": 0.13, "largest_force_left_eV_per_angstrom": 0.079, "dopants": {"Bi": {"effective_coordination_number": 3.94, "oxygen_bond_angstrom": 2.222, "share_of_its_oxygens_on_Si": 0.38, "share_of_its_oxygens_on_Hf": 0.44}, "La": {"effective_coordination_number": 6.16, "oxygen_bond_angstrom": 2.522, "share_of_its_oxygens_on_Si": 0.33, "share_of_its_oxygens_on_Hf": 0.5}}, "Si_O_Si_bridges": 44, "oxygens_on_one_Si": 8, "O_O_bonds": 0}, "structure_from_the_learned_potentials": {"cell_angstrom": [10.5, 10.5, 30.0], "elements": "O O Si Si O O O O O Si O O O Si Si Si O O Si O Si O O Si O Si O Si O O O O O O O Si Si O Si O Si Si Si O O O Si Si O Si O O O O Si O O Si O O O O O O Si O O O O O Si O Hf O O O O Hf Hf Hf O O O O O Hf O Hf O Hf O O O O Hf Hf O O Hf O O O Hf Hf Hf O O O O Hf O O Hf O O Hf Hf O O O O O O O O Hf O Hf O O O O Hf O O O Hf Hf O Hf O O Hf O O O O O O Bi O O La Bi O O O O Bi Bi La Bi Bi O", "tags": "01011100010100111110101100111011011000000010000101000001101110110101001122121222111121212111222212121112122211222112112212211112111212212221121211111111111111111111", "positions_angstrom": [[4.548, 9.423, 6.465], [9.83, 3.454, 9.556], [1.286, 8.733, 9.074], [0.378, 2.278, 10.015], [2.552, 4.251, 13.029], [3.658, 0.483, 10.768], [8.358, 1.677, 8.635], [8.595, 7.397, 7.929], [8.01, 4.345, 7.74], [4.479, 6.123, 10.42], [7.079, 8.586, 5.976], [10.168, 1.067, 10.872], [4.397, 6.359, 8.852], [4.321, 5.8, 7.356], [5.296, 8.059, 12.401], [3.692, 0.01, 12.339], [9.216, 9.036, 10.166], [7.987, 5.344, 12.572], [8.065, 4.972, 14.156], [0.946, 1.65, 8.617], [9.344, 7.567, 9.383], [2.76, 8.645, 8.387], [5.929, 1.397, 9.875], [5.78, 6.988, 15.163], [8.089, 6.135, 5.749], [7.242, 4.876, 6.396], [0.889, 10.427, 14.724], [4.325, 1.745, 9.979], [5.078, 9.64, 12.574], [6.336, 0.711, 5.493], [4.331, 7.531, 11.217], [3.163, 5.259, 10.744], [6.229, 2.314, 7.533], [4.873, 7.211, 13.761], [6.364, 8.427, 15.599], [0.662, 1.818, 7.006], [0.393, 9.435, 6.399], [3.767, 2.085, 8.467], [6.037, 2.273, 5.935], [2.039, 2.406, 6.431], [8.977, 3.139, 8.204], [6.831, 1.205, 8.533], [10.296, 9.944, 11.014], [0.237, 0.528, 6.1], [6.647, 10.227, 7.912], [4.456, 2.57, 5.794], [3.451, 2.866, 7.05], [1.121, 9.309, 13.573], [1.895, 8.942, 5.958], [2.767, 3.871, 11.498], [9.952, 2.892, 6.922], [6.951, 3.549, 5.424], [3.434, 4.455, 7.332], [9.718, 8.455, 5.806], [8.378, 7.651, 6.341], [4.105, 2.973, 11.039], [1.525, 3.026, 10.861], [3.227, 8.516, 6.813], [10.333, 9.451, 12.554], [7.596, 3.419, 14.295], [2.479, 9.525, 12.712], [3.613, 6.975, 6.485], [4.684, 6.301, 16.116], [5.985, 5.563, 10.821], [6.135, 9.835, 6.415], [8.525, 6.524, 10.326], [0.512, 7.299, 9.251], [9.528, 5.199, 14.809], [0.296, 9.447, 8.012], [5.799, 5.492, 6.789], [7.358, 6.268, 11.414], [1.268, 9.586, 10.408], [1.46, 0.128, 23.047], [5.295, 8.882, 22.568], [9.13, 7.08, 20.771], [0.092, 0.132, 24.52], [7.443, 0.185, 17.217], [9.297, 1.878, 24.147], [1.46, 7.128, 23.046], [9.297, 8.876, 24.15], [1.111, 5.335, 18.942], [9.168, 3.646, 20.662], [10.499, 2.522, 15.961], [8.691, 1.789, 19.064], [5.34, 7.131, 24.526], [7.678, 7.086, 19.346], [8.152, 0.128, 24.575], [5.0, 5.368, 20.448], [2.572, 1.878, 22.763], [10.307, 5.362, 20.471], [3.581, 1.871, 18.81], [1.294, 7.893, 14.364], [0.093, 7.131, 24.52], [8.152, 3.628, 24.574], [4.044, 8.877, 24.151], [6.709, 7.128, 23.052], [8.102, 3.508, 17.041], [0.045, 5.384, 22.562], [2.417, 0.162, 19.191], [7.82, 1.878, 22.764], [6.337, 8.778, 18.902], [1.208, 0.094, 20.879], [7.703, 3.619, 19.22], [1.46, 3.628, 23.046], [4.955, 8.885, 20.407], [8.151, 7.127, 24.576], [5.34, 0.13, 24.524], [7.821, 5.379, 22.763], [5.972, 1.389, 15.336], [5.012, 1.944, 20.384], [7.823, 8.877, 22.764], [5.341, 3.63, 24.526], [4.044, 5.378, 24.152], [1.166, 3.638, 20.912], [1.208, 7.124, 20.833], [4.045, 1.877, 24.153], [7.778, 10.452, 19.241], [6.432, 7.1, 20.918], [0.046, 8.882, 22.563], [5.294, 5.383, 22.568], [3.913, 7.105, 20.584], [0.092, 3.629, 24.518], [2.9, 3.629, 24.574], [4.426, 3.841, 14.914], [1.044, 1.91, 18.972], [10.232, 1.845, 20.475], [6.444, 3.659, 20.918], [6.709, 0.127, 23.052], [6.444, 0.204, 20.77], [8.872, 8.73, 18.895], [8.877, 5.433, 18.842], [2.9, 0.128, 24.574], [2.445, 7.083, 19.041], [0.045, 1.883, 22.561], [2.573, 8.878, 22.76], [3.931, 0.164, 20.636], [9.296, 5.378, 24.148], [6.708, 3.628, 23.052], [5.294, 1.883, 22.568], [2.343, 3.591, 19.151], [2.07, 7.187, 16.962], [2.899, 7.128, 24.573], [10.314, 8.8, 20.466], [2.572, 5.378, 22.762], [3.669, 5.325, 18.79], [2.092, 0.064, 17.075], [6.099, 2.401, 18.717], [1.075, 8.858, 18.889], [6.355, 5.386, 18.874], [8.242, 1.787, 15.71], [3.69, 1.214, 13.406], [2.468, 3.681, 17.008], [4.966, 4.042, 17.082], [0.786, 8.836, 16.573], [3.577, 8.906, 18.864], [6.991, 5.942, 14.926], [9.215, 0.013, 20.709], [6.84, 7.686, 12.061], [10.09, 4.485, 16.749], [1.971, 1.763, 15.678], [2.74, 5.85, 14.784], [5.554, 10.08, 16.611], [5.373, 2.583, 13.597], [3.869, 3.634, 20.63]]}, "structure_after_r2SCAN": {"cell_angstrom": [10.5, 10.5, 30.0], "elements": "O O Si Si O O O O O Si O O O Si Si Si O O Si O Si O O Si O Si O Si O O O O O O O Si Si O Si O Si Si Si O O O Si Si O Si O O O O Si O O Si O O O O O O Si O O O O O Si O Hf O O O O Hf Hf Hf O O O O O Hf O Hf O Hf O O O O Hf Hf O O Hf O O O Hf Hf Hf O O O O Hf O O Hf O O Hf Hf O O O O O O O O Hf O Hf O O O O Hf O O O Hf Hf O Hf O O Hf O O O O O O Bi O O La Bi O O O O Bi Bi La Bi Bi O", "tags": "01011100010100111110101100111011011000000010000101000001101110110101001122121222111121212111222212121112122211222112112212211112111212212221121211111111111111111111", "positions_angstrom": [[4.548, 9.423, 6.465], [9.83, 3.449, 9.557], [1.286, 8.733, 9.074], [0.384, 2.277, 10.018], [2.523, 4.15, 13.057], [3.691, 0.475, 10.747], [8.358, 1.677, 8.635], [8.595, 7.397, 7.929], [8.01, 4.345, 7.74], [4.5, 6.11, 10.423], [7.079, 8.586, 5.976], [10.178, 1.064, 10.885], [4.397, 6.359, 8.852], [4.321, 5.8, 7.356], [5.375, 8.054, 12.356], [3.77, 0.02, 12.322], [9.226, 9.035, 10.156], [8.043, 5.325, 12.498], [8.217, 4.978, 14.074], [0.946, 1.65, 8.617], [9.354, 7.568, 9.375], [2.76, 8.645, 8.387], [5.942, 1.41, 9.873], [5.974, 7.002, 15.102], [8.089, 6.135, 5.749], [7.242, 4.876, 6.396], [0.906, 10.425, 14.668], [4.338, 1.749, 9.974], [5.148, 9.632, 12.532], [6.336, 0.711, 5.493], [4.368, 7.523, 11.209], [3.199, 5.249, 10.808], [6.229, 2.314, 7.533], [5.031, 7.178, 13.715], [6.506, 8.478, 15.453], [0.662, 1.818, 7.006], [0.393, 9.435, 6.399], [3.767, 2.085, 8.467], [6.037, 2.273, 5.935], [2.039, 2.406, 6.431], [8.977, 3.139, 8.204], [6.831, 1.205, 8.533], [10.312, 9.937, 11.007], [0.237, 0.528, 6.1], [6.647, 10.227, 7.912], [4.456, 2.57, 5.794], [3.451, 2.866, 7.05], [1.179, 9.301, 13.535], [1.895, 8.942, 5.958], [2.786, 3.839, 11.524], [9.952, 2.892, 6.922], [6.951, 3.549, 5.424], [3.434, 4.455, 7.332], [9.718, 8.455, 5.806], [8.378, 7.651, 6.341], [4.13, 2.967, 11.04], [1.551, 3.016, 10.841], [3.227, 8.516, 6.813], [10.377, 9.395, 12.526], [7.723, 3.441, 14.255], [2.528, 9.581, 12.684], [3.613, 6.975, 6.485], [4.952, 6.256, 16.082], [6.01, 5.547, 10.793], [6.135, 9.835, 6.415], [8.556, 6.49, 10.276], [0.512, 7.299, 9.251], [9.708, 5.158, 14.653], [0.296, 9.447, 8.012], [5.799, 5.492, 6.789], [7.392, 6.251, 11.363], [1.283, 9.603, 10.392], [1.874, -0.051, 22.853], [5.709, 8.703, 22.374], [9.53, 6.909, 20.579], [0.505, -0.047, 24.326], [7.828, 0.091, 17.021], [9.711, 1.698, 23.954], [1.873, 6.949, 22.852], [9.711, 8.697, 23.956], [1.515, 5.134, 18.744], [9.575, 3.484, 20.476], [10.739, 2.462, 15.914], [9.12, 1.637, 18.863], [5.754, 6.952, 24.332], [8.084, 6.926, 19.162], [8.566, -0.052, 24.382], [5.402, 5.186, 20.255], [2.986, 1.699, 22.57], [10.724, 5.185, 20.284], [3.995, 1.667, 18.619], [1.421, 7.891, 14.31], [0.506, 6.952, 24.327], [8.566, 3.449, 24.38], [4.458, 8.697, 23.957], [7.122, 6.949, 22.858], [8.41, 3.447, 16.889], [0.458, 5.205, 22.369], [2.822, -0.026, 19.002], [8.234, 1.699, 22.57], [6.753, 8.64, 18.71], [1.616, -0.07, 20.689], [8.098, 3.444, 19.059], [1.873, 3.449, 22.853], [5.363, 8.701, 20.218], [8.565, 6.948, 24.383], [5.754, -0.049, 24.331], [8.235, 5.2, 22.569], [6.163, 1.492, 15.362], [5.412, 1.756, 20.198], [8.236, 8.698, 22.57], [5.754, 3.451, 24.332], [4.458, 5.198, 23.958], [1.577, 3.45, 20.708], [1.616, 6.933, 20.635], [4.459, 1.698, 23.959], [8.197, 10.303, 19.054], [6.837, 6.937, 20.718], [0.459, 8.703, 22.37], [5.708, 5.204, 22.375], [4.316, 6.926, 20.398], [0.505, 3.45, 24.325], [3.313, 3.45, 24.38], [4.78, 3.968, 14.601], [1.46, 1.724, 18.76], [10.659, 1.683, 20.277], [6.846, 3.483, 20.732], [7.123, -0.052, 22.859], [6.861, 0.036, 20.578], [9.29, 8.569, 18.692], [9.296, 5.276, 18.645], [3.314, -0.052, 24.381], [2.851, 6.895, 18.86], [0.458, 1.704, 22.368], [2.987, 8.699, 22.566], [4.335, -0.032, 20.445], [9.71, 5.199, 23.955], [7.122, 3.449, 22.858], [5.707, 1.704, 22.374], [2.77, 3.405, 18.942], [2.302, 7.002, 16.807], [3.313, 6.949, 24.38], [10.711, 8.633, 20.292], [2.986, 5.199, 22.568], [4.077, 5.143, 18.608], [2.451, -0.141, 16.875], [6.511, 2.211, 18.544], [1.492, 8.691, 18.74], [6.768, 5.216, 18.694], [8.541, 1.728, 15.551], [3.842, 1.228, 13.382], [2.924, 3.521, 16.803], [5.411, 3.92, 16.822], [1.034, 8.692, 16.481], [3.996, 8.713, 18.656], [7.238, 6.01, 14.884], [9.621, -0.149, 20.514], [6.908, 7.696, 11.966], [10.361, 4.465, 16.568], [2.189, 1.633, 15.546], [2.988, 5.746, 14.738], [5.839, 10.104, 16.589], [5.653, 2.511, 13.473], [4.274, 3.449, 20.434]]}, "run_times": ["melt and quench of 2 cells with the learned potential PET-MAD, 64 runs (164 atoms): 2,636 to 8,797 s each on 4 vCPUs (AMD EPYC, Intel Xeon).", "r²SCAN relaxation, 127 runs (164 atoms): 116 to 1,249 s each on 16 vCPUs (AMD EPYC, Intel Xeon).", "HSE06 single point, 4 runs (164 atoms): 659 to 1,110 s each on 16 vCPUs (Intel Xeon)."]}